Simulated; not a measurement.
{"material": "amorphous Ta₆₃Hf₂₇Ba₁₀ oxide", "family": "optical oxide films and glasses", "design": {"base": "Ta", "second": "Hf", "second_percent": 27, "third": "Ba", "third_percent": 10, "fourth": null, "fourth_percent": 0}, "nominal_atomic_percent": {"Ba": 3.11, "Hf": 8.4, "O": 68.9, "Ta": 19.6}, "method": "One cell of this glass, which learned potentials quenched from the melt and DFT then relaxed. One cell's values scatter about the glass's. Springs kept the hot anions from pairing. So fast a quench leaves more disorder than a real glass has, and the composition may really crystallise or unmix. VASP then calculated the cells in r²SCAN+rVV10 at one k-point, without spin. A cell counts as relaxed if no force is over 0.15 eV/Å. A learned potential proposes how the ions follow a strain or a field, and directions in which it slides are pinned. That can leave one cell's modulus a fifth too high. The moduli are Voigt's averages, an upper bound. Neighbours are counted within 1.32 times the cation's usual distance to its three nearest anions, and their means are over the cations. The mean bond length averages each kind of bond's median. The formation energy is from the elements' crystals and molecules, whose runs had their own cutoff and k-meshes, with no correction. The electrons' responses are plain r²SCAN's. The spectrum is of independent electrons on a finer mesh, with the empty bands raised by HSE06's shift. Tauc's line is fitted where α is 30,000 to 200,000 per cm, and no gap is given where it ends well below the cells' lowest transitions. The index is at 633 nm, from ε∞ in a finite field, with that spectrum's dispersion.", "check_against_measurements": {"summary": "Against measurements on dense films and bulk glasses of oxides and oxynitrides, this method's mean error, and its root-mean-square error in a change, were: density 1% low and 5% (45 cases); Young's modulus 18% low and 21% (29 cases); index 1% high and 3% (34 cases); dielectric constant κ 3% low and 37% (76 cases); Tauc gap 13% low and 23% (31 cases, and 1 with no value). Over amorphous materials of all sorts, they were 1% high and 2% for 50 bond lengths, and 1% high and 13% for 53 coordination numbers. No formation energy or thermal conductivity was compared.", "properties": {"density": {"bar": "met", "least_change_taken_as_resolved": "12%"}, "Young's modulus": {"bar": "missed, with an error in a change of 21% (23% among films), against a bar of 11% and 64% for predicting no change", "least_change_taken_as_resolved": "26%"}, "refractive index": {"bar": "missed, with an error in a change of 4.1% among films, against a bar of 3.5% and 19% for predicting no change", "least_change_taken_as_resolved": "7%"}, "dielectric constant κ": {"bar": "missed, with an error in a change of 37% (45% among films), against a bar of 15% and 90% for predicting no change", "least_change_taken_as_resolved": "57%"}, "Tauc gap": {"bar": "missed, with an error in a change of 23%, against a bar of 9% and 39% for predicting no change", "least_change_taken_as_resolved": "26%"}, "mean bond length": {"bar": "missed, with an error in a change of 2.7% among films, against a bar of 2% and 22% for predicting no change", "least_change_taken_as_resolved": "4%"}, "mean coordination number": {"bar": "missed, with an error in a change of 13% (15% among films), against a bar of 10% and 69% for predicting no change", "least_change_taken_as_resolved": "17%"}}}, "atoms_in_the_cell": {"Ba": 3, "Hf": 8, "O": 69, "Ta": 20}, "density_g_per_cm3": 8.033, "mean_coordination": 6.355, "mean_bond_length_angstrom": 2.16, "formation_energy_ev_per_atom": -3.241, "failures": ["It gave no elastic constants. They came out unstable, which this method's noise can cause."], "structure_from_the_learned_potential": {"cubic_cell_side_angstrom": 11.11, "positions_angstrom": {"Ba": [[10.359, 4.881, 4.68], [5.318, 7.674, 8.26], [4.961, 0.392, 8.605]], "Hf": [[5.803, 4.705, 4.516], [9.986, 0.874, 6.066], [3.425, 10.581, 2.764], [5.967, 8.763, 0.759], [2.459, 4.589, 2.186], [5.345, 2.845, 1.689], [10.564, 3.213, 8.601], [4.556, 8.275, 4.436]], "O": [[8.402, 1.04, 9.941], [8.784, 2.246, 5.268], [6.125, 0.649, 6.141], [1.083, 2.786, 1.076], [9.761, 5.035, 7.678], [6.155, 2.621, 4.648], [8.924, 7.162, 10.918], [8.297, 0.655, 7.296], [9.67, 8.649, 8.449], [7.735, 5.568, 4.174], [3.225, 5.62, 8.189], [5.828, 2.683, 7.804], [2.545, 9.385, 1.174], [2.179, 4.999, 0.017], [0.382, 4.966, 2.145], [5.689, 5.091, 8.337], [7.109, 9.812, 8.84], [2.317, 3.868, 6.563], [7.416, 2.19, 1.705], [0.921, 4.469, 8.775], [4.916, 9.109, 2.381], [6.161, 7.103, 10.687], [0.316, 9.659, 3.134], [5.652, 1.506, 11.036], [8.824, 4.985, 1.531], [0.814, 6.36, 6.723], [4.68, 9.483, 10.475], [7.074, 7.354, 1.873], [3.432, 2.939, 9.159], [10.071, 3.618, 10.538], [2.864, 0.975, 4.384], [3.019, 9.711, 8.313], [0.171, 6.93, 9.292], [7.138, 4.275, 6.234], [0.682, 9.135, 6.281], [0.316, 7.966, 0.856], [6.141, 4.627, 1.137], [2.702, 8.902, 3.696], [0.897, 9.558, 9.622], [9.499, 9.969, 10.586], [9.518, 10.308, 5.17], [4.606, 10.341, 4.658], [0.368, 1.071, 4.626], [9.716, 7.358, 5.796], [8.479, 3.025, 7.974], [4.894, 1.048, 2.788], [0.114, 2.535, 6.666], [2.874, 0.453, 10.484], [2.771, 7.578, 10.051], [0.43, 7.237, 3.806], [2.268, 5.445, 4.328], [0.791, 1.977, 9.562], [4.501, 4.92, 5.994], [1.909, 0.55, 1.96], [3.899, 2.15, 6.264], [1.887, 0.636, 6.973], [5.373, 6.551, 3.769], [10.124, 2.327, 2.422], [3.525, 3.054, 0.916], [6.539, 8.403, 5.023], [3.608, 7.465, 6.007], [9.037, 8.231, 3.483], [2.65, 6.594, 2.053], [1.605, 3.13, 3.768], [8.01, 6.685, 7.82], [4.412, 3.983, 3.146], [7.181, 10.302, 0.967], [10.591, 11.099, 7.898], [7.739, 4.805, 9.978]], "Ta": [[1.458, 7.987, 2.428], [10.521, 8.863, 4.536], [2.739, 9.415, 10.393], [10.283, 3.854, 1.233], [10.301, 8.266, 10.487], [10.047, 6.941, 7.547], [2.516, 5.856, 6.064], [4.308, 3.84, 7.685], [8.766, 10.535, 8.835], [0.788, 1.687, 2.855], [1.22, 10.139, 7.726], [1.91, 2.133, 5.769], [7.629, 4.842, 8.062], [1.86, 5.858, 9.555], [2.307, 2.205, 10.6], [7.296, 2.223, 6.442], [7.337, 0.944, 0.377], [4.842, 1.139, 4.807], [7.419, 7.343, 3.745], [7.37, 5.828, 0.4]]}}, "structure_relaxed_by_dft": {"cubic_cell_side_angstrom": 11.07, "positions_angstrom": {"Ba": [[10.299, 4.836, 4.689], [5.305, 7.666, 8.225], [4.932, 0.39, 8.568]], "Hf": [[5.785, 4.69, 4.508], [9.94, 0.861, 6.033], [3.424, 10.544, 2.717], [5.982, 8.726, 0.751], [2.421, 4.546, 2.2], [5.337, 2.836, 1.675], [10.514, 3.175, 8.611], [4.535, 8.243, 4.396]], "O": [[8.464, 1.09, 9.922], [8.769, 2.264, 5.246], [6.097, 0.644, 6.098], [1.102, 2.833, 1.141], [9.712, 5.017, 7.672], [6.15, 2.61, 4.61], [8.877, 7.139, 10.884], [8.252, 0.667, 7.28], [9.636, 8.651, 8.412], [7.73, 5.549, 4.181], [3.197, 5.596, 8.148], [5.794, 2.659, 7.755], [2.516, 9.352, 1.168], [2.103, 4.992, 0.045], [0.353, 4.959, 2.207], [5.646, 5.05, 8.335], [7.083, 9.819, 8.869], [2.287, 3.86, 6.528], [7.411, 2.203, 1.719], [0.914, 4.419, 8.707], [4.894, 9.059, 2.353], [6.139, 7.062, 10.645], [0.338, 9.728, 3.104], [5.664, 1.502, 10.984], [8.786, 4.968, 1.572], [0.788, 6.365, 6.69], [4.678, 9.436, 10.442], [7.055, 7.331, 1.881], [3.385, 2.891, 9.143], [10.061, 3.683, 10.524], [2.827, 0.95, 4.305], [3.026, 9.605, 8.257], [0.148, 6.894, 9.249], [7.087, 4.273, 6.223], [0.667, 9.153, 6.195], [0.314, 7.92, 0.859], [6.114, 4.63, 1.2], [2.689, 8.885, 3.682], [0.9, 9.516, 9.581], [9.492, 9.952, 10.571], [9.417, 10.275, 5.138], [4.585, 10.302, 4.609], [0.381, 1.03, 4.641], [9.632, 7.363, 5.748], [8.44, 3.02, 7.95], [4.892, 1.031, 2.747], [0.116, 2.506, 6.67], [2.888, 0.389, 10.364], [2.758, 7.509, 10.027], [0.423, 7.249, 3.796], [2.248, 5.415, 4.295], [0.764, 1.946, 9.614], [4.475, 4.901, 5.978], [2.037, 0.662, 1.787], [3.873, 2.158, 6.191], [1.936, 0.633, 6.97], [5.375, 6.528, 3.751], [10.114, 2.23, 2.397], [3.532, 3.068, 0.878], [6.51, 8.38, 5.029], [3.589, 7.439, 5.977], [9.013, 8.247, 3.397], [2.666, 6.562, 2.053], [1.556, 3.08, 3.784], [7.964, 6.674, 7.803], [4.376, 3.927, 3.157], [7.179, 10.274, 0.995], [10.567, 0.005, 7.862], [7.698, 4.759, 9.974]], "Ta": [[1.476, 7.952, 2.411], [10.476, 8.874, 4.481], [2.742, 9.355, 10.34], [10.242, 3.826, 1.273], [10.269, 8.24, 10.455], [9.975, 6.927, 7.506], [2.496, 5.841, 6.037], [4.261, 3.817, 7.67], [8.757, 10.527, 8.82], [0.812, 1.592, 2.836], [1.236, 10.1, 7.677], [1.88, 2.126, 5.733], [7.59, 4.819, 8.061], [1.825, 5.82, 9.521], [2.306, 2.133, 10.626], [7.261, 2.22, 6.406], [7.359, 0.952, 0.386], [4.822, 1.134, 4.756], [7.419, 7.329, 3.76], [7.352, 5.808, 0.429]]}}, "run_times": ["melt and quench on the learned potential PET-MAD-S 1.6 (with VASP's single points, to correct its pressure), 6 runs (100 to 103 atoms): 7,347 to 13,250 s each on 4 vCPUs (AMD EPYC).", "r²SCAN+rVV10 relaxation in VASP, 6 runs (100 to 103 atoms): 678 to 1,266 s each on 16 vCPUs (AMD EPYC, Intel Xeon).", "r²SCAN response to a field in VASP, 4 runs (100 to 103 atoms): 1,302 to 4,311 s each on 16 vCPUs (AMD EPYC, Intel Xeon).", "r²SCAN+rVV10 force constants in VASP, 4 runs (100 to 103 atoms): 511 to 1,373 s each on 16 vCPUs (AMD EPYC, Intel Xeon).", "r²SCAN+rVV10 elastic constants in VASP, 5 runs (100 to 103 atoms): 1,520 to 2,696 s each on 16 vCPUs (AMD EPYC, Intel Xeon).", "HSE06 levels in VASP, 4 runs (100 to 103 atoms): 309 to 557 s each on 16 vCPUs (AMD EPYC, Intel Xeon).", "r²SCAN optical spectrum in VASP, 4 runs (100 to 103 atoms): 574 to 1,012 s each on 16 vCPUs (Intel Xeon).", "r²SCAN+rVV10 elastic constants in VASP, with no result: 1,485 s on 16 vCPUs (AMD EPYC)."]}